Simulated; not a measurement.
{"formula": "Ba2SrCaSe4", "space_group": "P2/m", "property": "electronic permittivity and Born charges", "method": {"name": "HSE06 perturbation theory, with the ions held, on the structure from r²SCAN+rVV10", "program": "dft", "known_error": "In our tests of HSE06 on 19 crystals without moments, the electronic permittivity was typically 2% from the measured one, and at worst 35% too low."}, "notes": ["The indices and the reflectance, at normal incidence, hold well below the gap and above the vibrations, and the polarisability is by Clausius and Mossotti's relation. A single permittivity is a mean over directions, and the single index and the reflectance follow from the mean electronic permittivity. The principal indices are listed lowest first, and the birefringence is their spread.", "Tensors have x along a and y in the plane of a and b, and a Born tensor is that of the atom at its site's listed position, with a row for each direction of the field. An element's sites are numbered in the structure's order.", "The structure's stability wasn't tested in HSE06.", "The remaining notes are on the crystal's structure and ground state.", "The gap in r²SCAN+rVV10 is typically 20 to 30% too narrow, by our tests."], "caution": "Some of these results are doubtful; see the notes after them.", "structure": {"cell": {"a": 7.763, "b": 4.484, "c": 7.786, "beta": 109.41}, "sites": [["Ba", "1a", 0, 0, 0], ["Ba", "1e", 0.5, 0.5, 0], ["Sr", "1f", 0, 0.5, 0.5], ["Ca", "1g", 0.5, 0, 0.5], ["Se", "2m", 0.2496, 0, 0.7316], ["Se", "2n", 0.2628, 0.5, 0.2718]], "relaxed_in": "r²SCAN+rVV10", "starting_structure": "a calculated one from the Alexandria database"}, "values": {"electronic_permittivity": 4.8, "refractive_index": 2.19, "principal_refractive_indices": [2.188, 2.188, 2.199], "birefringence": 0.011, "reflectance_below_the_gap": 0.139, "electronic_polarisability_Å3_per_formula_unit": 34.1, "electronic_permittivity_tensor": [[4.79, 0, 0], [0, 4.79, 0], [0, 0, 4.84]], "born_charges_e": [{"site": "Ba1", "mean": 2.56, "tensor": [[2.55, 0, 0.02], [0, 2.48, 0], [0.02, 0, 2.65]]}, {"site": "Ba2", "mean": 2.53, "tensor": [[2.43, 0, -0.02], [0, 2.5, 0], [-0.02, 0, 2.66]]}, {"site": "Sr", "mean": 2.35, "tensor": [[2.43, 0, 0.03], [0, 2.37, 0], [0.03, 0, 2.25]]}, {"site": "Ca", "mean": 2.37, "tensor": [[2.38, 0, -0.03], [0, 2.43, 0], [-0.03, 0, 2.3]]}, {"site": "Se1", "mean": -2.45, "tensor": [[-2.46, 0, 0.03], [0, -2.42, 0], [0.03, 0, -2.46]]}, {"site": "Se2", "mean": -2.46, "tensor": [[-2.43, 0, -0.03], [0, -2.47, 0], [-0.03, 0, -2.47]]}]}, "ground_state": {"method": "r²SCAN+rVV10", "program": "dft", "energy_above_hull_meV_per_atom": 31, "magnetic_order": "none"}, "notes_on_the_results": {"notes": ["Those differ slightly, which adds to the error of any difference between the runs, and can by itself fail a check.", "The field's k-mesh was a little too coarse. So HSE06's response is corrected by two thirds of the change that r²SCAN shows from that mesh to a converged one, since HSE06's electronic permittivity changed by about that share in our tests. Uncorrected, the mean electronic permittivity is 4.72."]}, "run_times": {"this_property": ["HSE06 single point (8 atoms, 16 k-points): 7 s on 16 vCPUs (AMD EPYC).", "HSE06 DFPT permittivity and Born charges with their ground state (8 atoms, 16 k-points): 4.6 min on 16 vCPUs (AMD EPYC).", "r²SCAN DFPT permittivity and Born charges with their ground state (8 atoms, 16 k-points): 2.1 min on 4 vCPUs (Intel Xeon).", "r²SCAN DFPT permittivity and Born charges with their ground state (8 atoms, 54 k-points, further k-points of its own for the field's response): 34 s on 16 vCPUs (Intel Xeon).", "Together these used 93 vCPU-minutes."]}}